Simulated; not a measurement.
{"formula": "Hg3SbI3", "space_group": "Pm", "property": "refractive index and optical absorption", "method": {"name": "r²SCAN+rVV10 by independent particles, moved to HSE06's gap, without excitons, local fields, phonons or spin–orbit coupling", "program": "dft", "known_error": "In our tests on 54 crystals with direct gaps over 1.2 eV, it missed the refractive index measured below the gap by 3% on average, while Abbe numbers were about a quarter too high, and absorption near the edge was often only half the measured."}, "notes": ["If p, d or f levels of Hg, Sb and I form a band edge, spin–orbit coupling mixes them, which can shrink the spread between polarisations.", "The onsets share the error of HSE06's gap. In our tests on 150 semiconductors to which it gave 1 to 4 eV, HSE06 missed the measured gap by 0.3 eV on average, and was up to about 1 eV too narrow in ionic ones."], "caution": "Some of these results are doubtful; see the notes after them.", "values": {"refractive_index_at_long_wavelengths": 2.9, "electronic_permittivity": 8.43, "refractive_index_at_589_nm": 3.05, "refractive_index_at_589_nm_by_polarisation": {"along b": 2.77, "along a": 3.15, "perpendicular to the ab plane": 3.3}, "birefringence_at_long_wavelengths": 0.382, "birefringence_at_589_nm": 0.531, "abbe_number": null, "onset_of_direct_absorption_at_1_per_μm_eV": 1.08, "onset_above_band_gap_eV": 0.01, "onset_of_direct_absorption_at_10_per_μm_eV": 1.73, "direct_absorption_at_589_nm_per_μm": 15, "efficiency_of_an_ideal_solar_cell_0.5_μm_thick_by_direct_absorption_percent": 31.8}, "structure": {"cell": {"a": 7.464, "b": 4.922, "c": 7.295, "beta": 102.15}, "sites": [["Hg", "1a", 0, 0, 0], ["Hg", "1a", 0.4516, 0, 0.8821], ["Hg", "1b", 0.6813, 0.5, 0.3278], ["Sb", "1a", 0.7242, 0, 0.1841], ["I", "1a", 0.1105, 0, 0.649], ["I", "1b", 0.2361, 0.5, 0.1675], ["I", "1b", 0.6461, 0.5, 0.709]], "relaxed_in": "r²SCAN+rVV10", "starting_structure": "a calculated one from the Alexandria database"}, "ground_state": {"method": "r²SCAN+rVV10", "program": "dft", "energy_above_hull_meV_per_atom": 39, "magnetic_order": "none"}, "notes_on_the_results": {"notes": ["Every transition is moved up by 0.41 eV, which makes the least direct gap 1.08 eV, as in HSE06. That is also its band gap.", "The transition across r²SCAN+rVV10's least direct gap, at Γ, is allowed: its Kane energy 2|p|²/m is 5.22 eV, as a mean over polarisations.", "Some polarisation reaches 1 per μm at 1.08 eV, and at 1.58 eV all of them do, a spread of 0.50 eV. The first polarisation lies along b and the last at 35° from c, 90° apart.", "Up to 8 eV, the mean ε₂, smoothed by 0.1 eV, has peaks of 8.4 at 4.1 eV and 6.0 at 5.8 eV.", "Light of 589 nm lies above the direct gap, so the index there is the real part of a complex one, which we haven't tested and which can change fast with the wavelength. The mean index doesn't rise from 656 nm to 486, where it is 3.15 and 3.09, so it has no Abbe number.", "Sunlight (AM1.5G) offers 44.7 mA/cm² above the band gap of 1.08 eV, of which a film 500 nm thick on a mirror, with no reflection at its front, absorbs 44.1. With only the radiative loss of a perfect absorber with that gap, a film's efficiency would be 31.8%.", "Spin–orbit coupling, which is left out, narrows the least direct gap by 0.08 eV, and may move the onsets by as much.", "The remaining notes are on the crystal's structure and ground state.", "The crystal's relaxation moved far from the starting structure.", "At its size, the gap in r²SCAN+rVV10 is typically 20 to 40% too narrow, by our tests, and can be under half the real one."]}, "run_times": {"this_property": ["HSE06 single point with band energies (7 atoms, 54 k-points, bands at 5 k-points): 31 s on 16 vCPUs (AMD EPYC).", "r²SCAN+rVV10 single point with independent-particle optics (7 atoms, 120 k-points, 60-point k-mesh for the optics, 108 bands, k·p interpolation between the k-points): 2.1 min on 4 vCPUs (Intel Xeon).", "r²SCAN+rVV10 single point with independent-particle optics (7 atoms, 120 k-points, 1 k-point for the optics, 13 empty bands): 61 s on 4 vCPUs (Intel Xeon).", "Together these used 21 vCPU-minutes."]}}